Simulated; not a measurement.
{"material": "amorphous SiO₂/largely crystalline HfO₂ with an oxide layer of 75% In and 25% Mg", "family": "dipole layers between amorphous silica and largely crystalline hafnia", "design": {"dopant": "Mg", "codopant": "In", "share": 75}, "added_cations_1e14_per_cm2": {"In": 5.44, "Mg": 1.81}, "method": "Learned potentials made this structure. NEP89 quenched the two films, and PET-MAD relaxed them, and then, with every mass set to 25 u, melted the middle of the stack at 5000 K, held it at 3200 K for 4.5 ps, cooled it to 1400 K in 9 ps and then to 100 K, and relaxed it. r²SCAN at 500 eV (PAW, Γ point, dipole correction) then relaxed it for up to 12 steps, towards 0.12 eV/Å. Atoms tagged 0 stayed where the potentials put them, and those tagged 2 moved as one body. The undoped stacks' and crystalline oxides' values were calculated beforehand in the DFT code, with the same PAW files. A threshold shift is the vacuum step of a blank, which is the same stack with a layer of HfO₂, less this stack's.", "check_against_measurements": "This method missed its check: for six elements, differences between mean shifts were 0.32 V off, where 0.25 was allowed and predicting no change gives 0.44. That supports a large change's direction, and not its size. The other quantities are unchecked. No measured shift was compared for In.", "limits": "There is no silicon channel, gate metal or fixed charge, and the layer was put at the interface by hand. The potentials have no explicit long-range electrostatics. PET-MAD's energies favour large dipoles more than r²SCAN's do, so it probably exaggerates differences between layers. The slab's free faces can set its gap. The melt's height is fixed by an assumed volume for each oxide, which the added thickness mostly repeats.", "note": "This is one small glass. Its step scatters from glass to glass by 0.6 to 1.2 V, depending on the layer, so only the mean of many is a prediction. A state's shares are as the DFT code divides it among the atoms, and another division would give other shares.", "zero_of_the_shifts": "The blank only adds HfO₂ to HfO₂, which should shift nothing, yet its vacuum step lies 0.26 ± 0.05 V from that of the stack with no layer, for an unknown cause. So the zero of these shifts is unsure by about that much, and those from the blank were mostly more negative than the measured ones.", "threshold_shift_of_all_cells_V": {"mean": -0.276, "standard_error": 0.065, "cells": 128, "mean_from_the_stack_with_no_layer": -0.012}, "r2SCAN": {"vacuum_step_hafnia_less_silica_eV": -2.053, "slab_gap_eV": 3.011, "highest_filled_state_shares": {"O": 0.95, "Si": 0.03, "Hf": 0.0, "In": 0.0, "Mg": 0.01}, "lowest_empty_state_shares": {"O": 0.57, "Si": 0.02, "Hf": 0.06, "In": 0.35, "Mg": 0.0}, "threshold_shift_V": 0.435, "largest_force_left_eV_per_angstrom": 0.096, "dopants": {"In": {"effective_coordination_number": 4.56, "oxygen_bond_angstrom": 2.126, "share_of_its_oxygens_on_Si": 0.4, "share_of_its_oxygens_on_Hf": 0.55}, "Mg": {"effective_coordination_number": 4.39, "oxygen_bond_angstrom": 2.013, "share_of_its_oxygens_on_Si": 0.56, "share_of_its_oxygens_on_Hf": 0.56}}, "Si_O_Si_bridges": 43, "oxygens_on_one_Si": 10, "O_O_bonds": 0}, "structure_from_the_learned_potentials": {"cell_angstrom": [10.5, 10.5, 29.0], "elements": "O O O O Si O Si O O O O O Si O O Si Si Si O Si Si O O O Si O Si O O Si O O O Si O O O O O Si Si O O Si O O O O O Si Si O O O O O O Si Si O Si O O O Si Si O O Si O O Si O O Hf Hf O O O O O O O O O Hf Hf O Hf O Hf Hf Hf Hf O O Hf O Hf O O O O O O O O Hf Hf O Hf Hf Hf O O O Hf O O O O O O Hf O Hf O O O O O O Hf Hf O O O Hf O O O O Hf Hf O O O In In O Mg O In O O In In O In O Mg O O", "tags": "1011000011011110101110010000111011011111000100010111010000001110010100101121121211222112121112222122121112122222112222212112111112122121111222121111111111111111111", "positions_angstrom": [[10.271, 7.583, 17.757], [8.443, 6.073, 7.967], [9.715, 8.654, 12.159], [4.284, 8.656, 9.89], [9.724, 2.888, 8.448], [2.887, 0.908, 8.153], [4.263, 3.494, 7.12], [10.034, 6.24, 5.957], [0.938, 9.011, 10.204], [5.124, 9.965, 12.056], [4.219, 4.968, 6.454], [9.748, 6.605, 10.4], [3.585, 1.732, 9.356], [5.509, 6.314, 10.202], [9.482, 6.187, 13.07], [7.697, 0.242, 5.978], [2.872, 2.693, 11.951], [8.454, 5.959, 6.334], [4.519, 0.496, 14.473], [5.202, 3.942, 12.986], [6.722, 5.828, 11.125], [3.634, 6.554, 8.315], [2.22, 6.694, 6.151], [9.866, 2.891, 12.329], [1.938, 1.7, 7.066], [7.77, 4.581, 5.744], [6.352, 8.117, 6.238], [4.83, 7.526, 6.093], [7.734, 4.985, 10.195], [5.195, 9.895, 10.462], [8.184, 0.886, 12.112], [3.028, 2.708, 6.364], [8.924, 8.857, 9.153], [9.012, 5.552, 9.387], [8.655, 2.882, 7.261], [9.288, 1.988, 9.78], [4.36, 8.341, 14.036], [6.366, 4.824, 12.336], [2.592, 1.79, 10.645], [9.447, 1.646, 11.393], [7.491, 9.409, 8.621], [9.236, 10.458, 5.534], [0.541, 7.594, 8.052], [0.674, 9.536, 11.716], [6.641, 9.567, 5.506], [3.904, 3.24, 8.713], [10.012, 4.357, 9.083], [6.724, 9.687, 9.995], [6.643, 8.289, 7.82], [4.117, 7.043, 9.802], [9.146, 7.111, 11.826], [1.791, 9.33, 12.782], [7.672, 0.173, 7.612], [0.159, 0.546, 11.597], [0.144, 10.117, 7.819], [0.609, 8.67, 5.651], [5.844, 3.1, 6.95], [0.024, 8.908, 8.9], [0.727, 7.261, 6.451], [7.322, 1.73, 5.426], [2.72, 5.529, 12.168], [4.518, 2.901, 11.942], [3.103, 6.523, 10.961], [1.306, 0.767, 5.894], [0.179, 10.134, 6.189], [5.089, 9.681, 13.663], [0.671, 2.4, 7.867], [2.169, 4.13, 11.604], [3.73, 6.478, 6.718], [7.495, 7.1, 5.692], [4.835, 0.82, 9.783], [7.357, 3.101, 6.332], [4.941, 5.599, 19.867], [4.813, 2.121, 19.936], [7.283, 7.282, 23.146], [0.642, 3.603, 19.368], [2.45, 4.156, 18.641], [8.431, 2.033, 23.574], [7.576, 7.256, 17.669], [8.757, 3.784, 21.761], [0.858, 4.084, 14.862], [10.013, 9.022, 20.018], [3.181, 5.529, 23.572], [0.783, 3.78, 21.568], [0.744, 9.032, 23.527], [0.447, 0.26, 19.469], [9.064, 5.873, 17.86], [8.432, 9.031, 23.574], [6.216, 3.839, 19.488], [6.032, 3.785, 21.561], [3.531, 8.956, 18.134], [3.531, 2.291, 18.174], [0.816, 7.531, 19.451], [7.283, 3.783, 23.148], [3.187, 9.036, 23.57], [5.991, 9.034, 23.515], [4.623, 9.035, 22.041], [7.485, 5.362, 19.205], [9.875, 9.033, 22.052], [3.186, 2.033, 23.57], [10.399, 5.607, 19.699], [3.502, 3.783, 21.753], [4.409, 0.362, 18.094], [2.52, 7.059, 18.552], [1.933, 9.374, 19.294], [3.507, 7.283, 21.761], [3.1, 2.226, 16.267], [4.622, 2.035, 22.04], [7.286, 0.281, 23.147], [0.742, 2.034, 23.529], [9.874, 2.034, 22.053], [2.036, 3.781, 23.151], [6.058, 0.396, 19.294], [2.47, 9.609, 16.523], [8.755, 7.286, 21.756], [5.986, 5.534, 23.518], [2.036, 7.283, 23.152], [6.033, 7.281, 21.559], [0.785, 7.286, 21.567], [8.458, 1.981, 15.318], [3.506, 0.285, 21.754], [1.757, 1.757, 18.956], [7.276, 2.138, 19.075], [2.041, 0.282, 23.152], [6.93, 0.531, 17.086], [6.272, 7.35, 19.313], [7.222, 9.261, 19.168], [9.979, 1.997, 19.986], [4.998, 3.805, 17.874], [0.738, 5.537, 23.519], [4.919, 7.41, 17.814], [8.429, 5.535, 23.57], [4.62, 5.532, 22.043], [3.781, 5.595, 17.924], [5.99, 2.035, 23.514], [4.817, 8.994, 19.889], [2.427, 2.251, 13.451], [0.15, 5.961, 14.613], [0.661, 0.576, 15.007], [8.759, 0.283, 21.761], [0.785, 0.282, 21.572], [6.034, 0.282, 21.561], [0.475, 9.417, 16.117], [9.87, 5.536, 22.046], [0.952, 7.726, 15.167], [1.77, 6.288, 13.19], [7.519, 7.15, 11.689], [8.515, 9.928, 13.48], [8.661, 1.931, 17.427], [5.471, 3.263, 14.422], [2.516, 7.962, 13.926], [9.072, 9.186, 15.338], [8.014, 9.195, 17.15], [3.278, 5.479, 16.091], [9.741, 3.719, 17.932], [2.976, 3.835, 14.966], [10.332, 2.383, 14.248], [6.643, 9.868, 14.24], [6.338, 1.419, 15.124], [9.255, 5.638, 15.966], [2.672, 0.774, 14.962], [9.895, 0.079, 17.679], [3.947, 5.028, 13.228]]}, "structure_after_r2SCAN": {"cell_angstrom": [10.5, 10.5, 29.0], "elements": "O O O O Si O Si O O O O O Si O O Si Si Si O Si Si O O O Si O Si O O Si O O O Si O O O O O Si Si O O Si O O O O O Si Si O O O O O O Si Si O Si O O O Si Si O O Si O O Si O O Hf Hf O O O O O O O O O Hf Hf O Hf O Hf Hf Hf Hf O O Hf O Hf O O O O O O O O Hf Hf O Hf Hf Hf O O O Hf O O O O O O Hf O Hf O O O O O O Hf Hf O O O Hf O O O O Hf Hf O O O In In O Mg O In O O In In O In O Mg O O", "tags": "1011000011011110101110010000111011011111000100010111010000001110010100101121121211222112121112222122121112122222112222212112111112122121111222121111111111111111111", "positions_angstrom": [[9.651, 8.34, 17.456], [8.443, 6.073, 7.967], [9.592, 8.764, 12.109], [4.278, 8.791, 9.681], [9.724, 2.888, 8.448], [2.887, 0.908, 8.153], [4.263, 3.494, 7.12], [10.034, 6.24, 5.957], [0.876, 9.106, 10.238], [5.029, 9.853, 11.992], [4.219, 4.968, 6.454], [9.725, 6.641, 10.367], [3.52, 1.78, 9.36], [5.371, 6.407, 10.224], [9.239, 6.269, 12.966], [7.697, 0.242, 5.978], [2.657, 3.056, 11.755], [8.454, 5.959, 6.334], [4.121, 0.814, 14.128], [4.921, 4.323, 12.89], [6.642, 5.975, 11.081], [3.634, 6.554, 8.315], [2.22, 6.694, 6.151], [9.597, 3.087, 12.108], [1.938, 1.7, 7.066], [7.77, 4.581, 5.744], [6.352, 8.117, 6.238], [4.83, 7.526, 6.093], [7.663, 5.08, 10.205], [5.16, 9.956, 10.405], [7.931, 1.063, 11.963], [3.028, 2.708, 6.364], [8.916, 8.858, 9.16], [8.991, 5.547, 9.39], [8.655, 2.882, 7.261], [9.172, 1.975, 9.677], [4.115, 8.586, 14.153], [6.223, 5.089, 12.364], [2.447, 1.991, 10.565], [9.252, 1.752, 11.29], [7.491, 9.409, 8.621], [9.236, 10.458, 5.534], [0.541, 7.594, 8.052], [0.536, 9.691, 11.72], [6.641, 9.567, 5.506], [3.904, 3.24, 8.713], [10.012, 4.357, 9.083], [6.701, 9.768, 9.969], [6.643, 8.289, 7.82], [4.048, 7.193, 9.737], [9.054, 7.23, 11.723], [1.652, 9.594, 12.814], [7.672, 0.173, 7.612], [-0.053, 0.666, 11.565], [0.144, 10.117, 7.819], [0.609, 8.67, 5.651], [5.844, 3.1, 6.95], [0.024, 8.908, 8.9], [0.727, 7.261, 6.451], [7.322, 1.73, 5.426], [2.443, 5.883, 11.992], [4.3, 3.284, 11.808], [2.921, 6.903, 10.859], [1.306, 0.767, 5.894], [0.179, 10.134, 6.189], [4.779, 9.898, 13.609], [0.671, 2.4, 7.867], [1.98, 4.486, 11.335], [3.73, 6.478, 6.718], [7.495, 7.1, 5.692], [4.765, 0.931, 9.894], [7.357, 3.101, 6.332], [4.253, 6.309, 19.528], [4.158, 2.855, 19.599], [6.617, 8.029, 22.804], [0.015, 4.328, 19.044], [1.797, 4.867, 18.258], [7.764, 2.78, 23.232], [6.966, 7.948, 17.359], [8.091, 4.531, 21.419], [0.379, 4.367, 14.811], [9.388, 9.761, 19.689], [2.514, 6.276, 23.229], [0.117, 4.527, 21.226], [0.078, 9.779, 23.184], [-0.19, 0.995, 19.122], [8.44, 6.581, 17.576], [7.766, 9.778, 23.232], [5.527, 4.563, 19.146], [5.365, 4.532, 21.219], [2.961, 9.625, 17.803], [2.903, 2.972, 17.858], [0.206, 8.275, 19.135], [6.617, 4.53, 22.805], [2.52, 9.783, 23.228], [5.324, 9.781, 23.173], [3.956, 9.782, 21.698], [6.813, 6.072, 18.9], [9.208, 9.78, 21.71], [2.519, 2.78, 23.228], [9.763, 6.355, 19.366], [2.836, 4.53, 21.411], [3.798, 1.046, 17.812], [1.889, 7.755, 18.212], [1.273, 10.105, 18.833], [2.84, 8.03, 21.419], [2.6, 2.653, 15.972], [3.956, 2.782, 21.698], [6.62, 1.028, 22.805], [0.075, 2.781, 23.186], [9.208, 2.781, 21.711], [1.37, 4.528, 22.808], [5.447, 1.079, 18.969], [2.059, 10.096, 16.097], [8.089, 8.033, 21.413], [5.319, 6.28, 23.176], [1.37, 8.03, 22.809], [5.366, 8.028, 21.217], [0.118, 8.033, 21.225], [7.916, 2.576, 15.102], [2.839, 1.032, 21.412], [1.119, 2.501, 18.653], [6.61, 2.868, 18.761], [1.374, 1.029, 22.81], [6.359, 1.139, 16.866], [5.638, 8.035, 18.98], [6.588, 9.926, 18.895], [9.322, 2.723, 19.642], [4.325, 4.529, 17.516], [0.072, 6.284, 23.177], [4.302, 8.063, 17.464], [7.762, 6.282, 23.228], [3.953, 6.279, 21.7], [3.116, 6.287, 17.53], [5.324, 2.782, 23.172], [4.176, 9.688, 19.567], [2.125, 2.692, 13.232], [-0.139, 6.288, 14.542], [0.194, 0.978, 14.727], [8.092, 1.03, 21.419], [0.118, 1.029, 21.229], [5.367, 1.029, 21.219], [0.013, 9.841, 15.873], [9.204, 6.283, 21.704], [0.533, 8.134, 15.013], [1.457, 6.579, 13.032], [7.434, 7.344, 11.525], [8.084, 10.006, 13.198], [8.048, 2.636, 17.183], [5.043, 3.663, 14.35], [2.274, 8.174, 14.029], [8.66, 9.581, 15.112], [7.521, 9.863, 16.869], [2.502, 6.094, 15.694], [9.081, 4.441, 17.67], [2.519, 4.263, 14.704], [9.788, 2.751, 14.091], [6.306, 10.233, 14.209], [5.879, 1.815, 14.868], [8.801, 6.276, 15.735], [2.234, 1.13, 14.592], [9.29, 0.781, 17.36], [3.678, 5.422, 13.054]]}, "run_times": ["melt and quench of 2 cells with the learned potential PET-MAD, 64 runs (163 atoms): 2,043 to 5,865 s each on 4 vCPUs (AMD EPYC, Intel Xeon).", "r²SCAN relaxation, 128 runs (163 atoms): 87 to 713 s each on 16 vCPUs (AMD EPYC, Intel Xeon).", "HSE06 single point, 4 runs (163 atoms): 634 to 851 s each on 16 vCPUs (AMD EPYC, Intel Xeon)."]}